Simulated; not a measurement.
{"formula": "Pb2MnNpO6", "space_group": "P2_1/c", "property": "relaxed structure and formation energy", "method": {"name": "r²SCAN+U (U = 1.7 eV on Mn and 1 eV on Np)", "program": "dft", "known_error": "On 18 oxides and halides of Np and Pu in our tests, each left out of the fit of its elements' energies, it missed measured formation enthalpies by 0.04 eV per atom on average, but, partly against estimated enthalpies, it put some halides 0.05 to 0.27 too low."}, "notes": ["A learned potential took the relaxation's first steps, and DFT finished it. No distortion of lower symmetry was looked for, except any that an order of spins or orbitals brings, so the crystal may be unstable against one.", "The values with spin–orbit coupling rest on a further run, with no atom moved and the spins started along c. All the others leave it out. Without spin–orbit coupling, the formation energy of a compound of Pb or Bi is probably too low.", "The hull is built from a list of measured and predicted phases of these elements, in the same method. Most of those were relaxed by a learned potential and then loosely by DFT, which in a few left the potential's cell as it was.", "The energies of the metals with a U, and of O₂, F₂ and Cl₂, each have a shift that is fitted to measured formation enthalpies.", "A label such as O1 counts that element's sites, in the structure's order.", "The formation energy is relative to fcc Pb, Mn's fitted energy, Np's fitted energy and O₂'s fitted energy.", "Our list of phases has no other structure of this formula, so none was compared.", "The moments on neptunium are the spins alone, without the orbital moment, which opposes the spin and is usually as large or larger. The real moments on neptunium, and their order, may be quite different, or they may vanish.", "Neptunium has no stable isotope, so this crystal is radioactive.", "The formation energy isn't corrected for spin–orbit coupling.", "In our tests on oxides, the gap in r²SCAN with a U missed measured ones by 0.5 eV on average, and was about as often too wide as too narrow.", "r²SCAN+U can choose the wrong magnetic order, or give one to a crystal that really has none."], "caution": "Some of these results are doubtful; see the notes after them.", "values": {"formation_energy_eV_per_atom": -2.14, "energy_above_hull_meV_per_atom": 73, "band_gap_eV": 1.49, "gap_is_direct": false, "least_direct_gap_eV": 1.64, "density_g_per_cm3": 9.36, "volume_Å3_per_atom": 14.24, "magnetic_order": "ferromagnetic", "kind_of_order_is_decided_in_this_method": true, "net_moment_μB_per_formula_unit": 6.0, "band_gap_with_spin_orbit_eV": 1.43, "dimensions_of_bonding": 3, "is_polar": false, "nearest_neighbours_Å": {"Np–O": 2.07, "Mn–O": 2.14, "Pb–O": 2.5}, "neighbours": {"Pb": "8 O at 2.50 to 2.95 Å [1 more O at 3.25 Å]", "Mn": "6 O (2 at 2.14, 2 at 2.15 and 2 at 2.16 Å) [MnO₆ octahedron]", "Np": "6 O (2 at 2.07, 2 at 2.08 and 2 at 2.11 Å) [NpO₆ octahedron]", "O1": "1 Np at 2.08 Å, 1 Mn at 2.14 Å and 3 Pb (1 at 2.57, 1 at 2.81 and 1 at 2.95 Å)", "O2": "1 Np at 2.07 Å, 1 Mn at 2.16 Å and 3 Pb (1 at 2.60, 1 at 2.88 and 1 at 2.90 Å)", "O3": "1 Np at 2.11 Å, 1 Mn at 2.15 Å and 2 Pb at 2.50 and 2.68 Å"}, "shortest_distances_of_other_pairs_Å": {"Pb–Mn": 3.44, "Pb–Np": 3.47}, "lowest_mixture_of_other_formulas": [{"formula": "PbMnO3", "space_group": "R-3", "share_of_atoms": 0.5, "formation_energy_eV_per_atom": -1.699, "structure_is_from": "Alexandria"}, {"formula": "NpO2", "space_group": "Fm-3m", "share_of_atoms": 0.3, "formation_energy_eV_per_atom": -3.662, "structure_is_from": "the Materials Project"}, {"formula": "PbO", "space_group": "P4/nmm", "share_of_atoms": 0.2, "formation_energy_eV_per_atom": -1.322, "structure_is_from": "the Materials Project"}], "energy_above_that_mixture_meV_per_atom": 73}, "structure": {"cell": {"a": 5.823, "b": 5.87, "c": 10.168, "beta": 124.97}, "sites": [["Pb", "4e", 0.248, 0.0302, 0.7466], ["Mn", "2a", 0, 0, 0], ["Np", "2d", 0.5, 0, 0.5], ["O", "4e", 0.1795, 0.2038, 0.4687], ["O", "4e", 0.2596, 0.7158, 0.4631], ["O", "4e", 0.3247, 0.0193, 0.2523]], "relaxed_in": "r²SCAN+U (U = 1.7 eV on Mn and 1 eV on Np)", "before_relaxation": {"source": "a calculated one from the Alexandria database", "space_group": "P2_1/c", "cell": {"a": 5.881, "b": 5.954, "c": 10.26, "beta": 124.91}, "sites": [["Pb", "4e", 0.2466, 0.0334, 0.7466], ["Mn", "2a", 0, 0, 0], ["Np", "2d", 0.5, 0, 0.5], ["O", "4e", 0.1784, 0.1988, 0.4666], ["O", "4e", 0.2618, 0.7168, 0.4596], ["O", "4e", 0.332, 0.0226, 0.255]]}}, "notes_on_the_results": {"notes": ["Through its 8 O, Pb shares faces with 1 Mn and 1 Np, edges with 4 Pb, 2 Mn and 2 Np, and corners with 6 Pb, 1 Mn and 1 Np. Through its 6 O, Mn shares faces with 2 Pb, edges with 4 Pb, and corners with 2 Pb and 6 Np. Through its 6 O, Np shares faces with 2 Pb, edges with 4 Pb, and corners with 2 Pb and 6 Mn.", "Occupations of the d and f shells' natural orbitals, out of 1 for each spin, with U = 1.7 eV on Mn and 1 eV on Np: Mn, majority 0.99 × 3, 0.94 × 2 and minority 0.11 × 2, 0.03 × 3; Np, majority 0.99, 0.44, 0.43, 0.41, 0.15, 0.13 × 2 and minority 0.23, 0.22, 0.21, 0.11 × 2, 0.10, 0.01. These 5f orbitals are found without spin–orbit coupling, which would mix them, so the real states are combinations of them.", "The electrons with a U may settle in several states, and this is the lowest that a search found in this cell.", "The band gap is indirect, from Γ to the zone-boundary point k = (0, 0.5, 0.5). Both edges of the gap belong to the majority spin. The least direct gap within one spin lies at Γ. Here k is in the reciprocal axes of the conventional cell."]}, "run_times": {"relaxation_and_ground_state": ["The learned potential PET-OMat, first guess at the structure, which DFT may not use (20 atoms): 8 s on 4 vCPUs (Intel Xeon).", "r²SCAN+U single point, 8 runs (20 atoms, spin-polarised): from 38 s (24 k-points, light settings) to 1.7 min (36 k-points) on 4 vCPUs (Intel Xeon), summing to 8.7 min.", "r²SCAN+U single point, 18 runs (spin-polarised): from 20 s (20 atoms, 36 k-points, light settings) to 6.6 min (40 atoms, 80 k-points) on 16 vCPUs, summing to 24 min.", "r²SCAN+U search for the lowest filling of the orbitals, 2 runs (20 atoms, 8 k-points, spin-polarised, light settings): 22 s to 4.1 min each on 4 vCPUs (Intel Xeon).", "r²SCAN+U relaxation, 3 runs (spin-polarised): from 2.4 min (20 atoms, 36 k-points, 10 steps) to 22 min (40 atoms, 18 k-points, 19 steps) on 16 vCPUs (Intel Xeon), summing to 30 min.", "r²SCAN+U single point with band energies, 4 runs (20 atoms, spin-polarised): from 22 s (24 k-points, bands at 17 k-points) to 1.7 min (150 k-points, bands at 45 k-points) on 16 vCPUs (Intel Xeon), summing to 3.9 min.", "r²SCAN+U+SOC single point with band energies (20 atoms, 24 k-points, bands at 17 k-points): 2.9 min on 16 vCPUs (Intel Xeon).", "Together these used 17 vCPU-hours."]}}